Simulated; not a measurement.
{"formula": "UO2F2", "space_group": "R-3m", "property": "orbital make-up of the electronic states", "method": {"name": "r²SCAN+rVV10, with Löwdin's projections of the states", "program": "our DFT code", "known_error": "In our tests on 61 crystals, our DFT code and VASP agreed within 0.05 eV on a centre and 1 point on a share nine times in ten, but another choice of orbitals often changes a share by 10 to 60% of itself, and typically moves a centre by 0.1 eV, or by 0.3 for an early metal's d and 0.7 for a metal's p."}, "notes": ["Our DFT code projects the states on free atoms' orbitals, made orthogonal by Löwdin's method, and our own script averages over energy, so counts and shares are approximate.", "A shell's centre is the mean energy of the middle 80% of its filled states, over all its element's atoms, and its marks are the means around their 10% and 90% points. Its count includes its share of the bonds, so a formally empty shell has one too.", "What a shell has below the lowest energy that is counted, as in the 2s bands of N, O and F, is left out, so its count can be short.", "Energies are from the valence-band top, and states are counted down to −12 eV. A shell may have gaps between its marks, so its centre is a mean and needn't be a level. Weight in a distant band can pull a mark far out, and the centre too.", "In reality the 5f states of U are much changed by spin–orbit coupling and by correlation, which are left out, so their figures are only a rough guide.", "The shares of the highest filled and the lowest empty state are means over any states that are degenerate with them. Those within 0.3 eV can differ, since a flatter band nearby can outweigh that state.", "The rest of the states lies in shells that aren't named, such as most elements' outer s, or in no orbital, as between the atoms. Most metals' empty p shells aren't projected on, so their neighbours' counts and shares take in part of that weight.", "The d shell of U is wide enough to take in part of the neighbours' states, so its weight in the filled states can be too high.", "The remaining notes are on the crystal's structure and ground state.", "Where empty 5f levels set the gap, that in r²SCAN+rVV10 can be far narrower than a hybrid functional's, and we haven't tested it against measurement.", "With spin–orbit coupling a gap in r²SCAN+rVV10 is usually too narrow, so it needn't be nearer the real one than the gap without."], "caution": "The crystal's structure or ground state is in some doubt; see the notes after the results.", "structure": {"cell": {"a": 4.208, "c": 14.994}, "sites": [["U", "3a", 0, 0, 0], ["O", "6c", 0, 0, 0.1166], ["F", "6c", 0, 0, 0.3361]], "relaxed_in": "r²SCAN+rVV10", "starting_structure": "a calculated one from the Materials Project"}, "values": {"filled_shells": {"U 6d": {"electrons_per_atom": 1.5, "centre_eV": -3.26, "lower_mark_eV": -4.9, "upper_mark_eV": -1.8}, "U 5f": {"electrons_per_atom": 2.6, "centre_eV": -1.45, "lower_mark_eV": -3.8, "upper_mark_eV": -0.3}, "O 2p": {"electrons_per_atom": 4.2, "centre_eV": -1.93, "lower_mark_eV": -3.9, "upper_mark_eV": -1.0}, "F 2p": {"electrons_per_atom": 5.5, "centre_eV": -3.38, "lower_mark_eV": -4.9, "upper_mark_eV": -1.9}}, "shares_within_0.3_eV_of_the_valence_band_top_percent": {"U 5f": 48, "O 2p": 32, "F 2p": 9, "the rest": 10}, "shares_within_0.3_eV_of_the_conduction_band_bottom_percent": {"U 5f": 97, "F 2p": 2, "the rest": 1}, "shares_of_the_highest_filled_state_percent": {"U 5f": 49, "O 2p": 31, "F 2p": 9, "the rest": 10}, "shares_of_the_lowest_empty_state_percent": {"U 5f": 96, "F 2p": 2, "the rest": 1}}, "ground_state": {"method": "r²SCAN+rVV10", "program": "our DFT code", "energy_above_hull_meV_per_atom": 0, "magnetic_order": "none"}, "notes_on_the_results": {"notes": ["The remaining notes are on the crystal's structure and ground state.", "Learned potentials relaxed some other structures of this formula and put them higher, and DFT didn't calculate them, so one may still be lower."]}, "run_times": {"this_property": ["Our DFT code, r²SCAN+rVV10 single point with density of states (5 atoms, 7×7×7 k-mesh, 16×16×16 k-mesh for the density of states): 10 s on 16 vCPUs (AMD EPYC)."]}}